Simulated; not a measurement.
{"material": "amorphous SiO₂/largely crystalline HfO₂ with an oxide layer of 75% Ga and 25% Al", "family": "dipole layers between amorphous silica and largely crystalline hafnia", "design": {"dopant": "Al", "codopant": "Ga", "share": 75}, "added_cations_1e14_per_cm2": {"Al": 1.81, "Ga": 5.44}, "method": "Learned potentials made this structure. NEP89 quenched the two films, and PET-MAD relaxed them, and then, with every mass set to 25 u, melted the middle of the stack at 5000 K, held it at 3200 K for 4.5 ps, cooled it to 1400 K in 9 ps and then to 100 K, and relaxed it. r²SCAN at 500 eV (PAW, Γ point, dipole correction) then relaxed it for up to 12 steps, towards 0.12 eV/Å. Atoms tagged 0 stayed where the potentials put them, and those tagged 2 moved as one body. The undoped stacks' and crystalline oxides' values were calculated beforehand in the DFT code, with the same PAW files. A threshold shift is the vacuum step of a blank, which is the same stack with a layer of HfO₂, less this stack's.", "check_against_measurements": "This method missed its check: for six elements, differences between mean shifts were 0.32 V off, where 0.25 was allowed and predicting no change gives 0.44. That supports a large change's direction, and not its size. The other quantities are unchecked. Measured with Al alone, in other stacks: +40 mV for each 10¹⁴/cm² (Suarez-Segovia et al., IEEE Electron Device Letters), and +0.12 V for 0.56 nm of its oxide (Zheng et al., IEEE Transactions on Electron Devices, 2022). No measured shift was compared for Ga.", "limits": "There is no silicon channel, gate metal or fixed charge, and the layer was put at the interface by hand. The potentials have no explicit long-range electrostatics. PET-MAD's energies favour large dipoles more than r²SCAN's do, so it probably exaggerates differences between layers. The slab's free faces can set its gap. The melt's height is fixed by an assumed volume for each oxide, which the added thickness mostly repeats.", "note": "This is one small glass. Its step scatters from glass to glass by 0.6 to 1.2 V, depending on the layer, so only the mean of many is a prediction. A state's shares are as the DFT code divides it among the atoms, and another division would give other shares.", "zero_of_the_shifts": "The blank only adds HfO₂ to HfO₂, which should shift nothing, yet its vacuum step lies 0.26 ± 0.05 V from that of the stack with no layer, for an unknown cause. So the zero of these shifts is unsure by about that much, and those from the blank were mostly more negative than the measured ones.", "threshold_shift_of_all_cells_V": {"mean": 0.098, "standard_error": 0.073, "cells": 128, "mean_from_the_stack_with_no_layer": 0.363}, "r2SCAN": {"vacuum_step_hafnia_less_silica_eV": -1.026, "slab_gap_eV": 3.982, "highest_filled_state_shares": {"O": 0.95, "Si": 0.0, "Hf": 0.05, "Al": 0.0, "Ga": 0.0}, "lowest_empty_state_shares": {"O": 0.59, "Si": 0.03, "Hf": 0.06, "Al": 0.02, "Ga": 0.29}, "threshold_shift_V": -0.563, "largest_force_left_eV_per_angstrom": 0.099, "dopants": {"Al": {"effective_coordination_number": 3.88, "oxygen_bond_angstrom": 1.75, "share_of_its_oxygens_on_Si": 0.5, "share_of_its_oxygens_on_Hf": 0.38}, "Ga": {"effective_coordination_number": 3.86, "oxygen_bond_angstrom": 1.851, "share_of_its_oxygens_on_Si": 0.26, "share_of_its_oxygens_on_Hf": 0.63}}, "Si_O_Si_bridges": 42, "oxygens_on_one_Si": 12, "O_O_bonds": 0}, "structure_from_the_learned_potentials": {"cell_angstrom": [10.5, 10.5, 28.0], "elements": "O Si O O Si O O O O O O O Si Si O O Si Si O O Si O O O O O O Si Si O Si Si O Si Si Si O Si O O O Si Si O O O O O Si Si O O Si Si O O O O O O Si O O O O Si O O O O Si O O O O Hf O O Hf O O O O O O O Hf O O O O O O Hf O O O O Hf O O O Hf Hf O O Hf Hf O O O O O O O O Hf O Hf O Hf Hf O Hf O Hf O Hf O Hf Hf O Hf O O Hf O Hf Hf O O Hf O Hf O Al O Ga O O O Ga Ga Ga O Ga Al O Ga O O O O O", "tags": "11101010001001110000010010011111101100010101111100010010000101001011001012222211221111222121212211221211112221111112122212222121211121212221121111111111111111111111", "positions_angstrom": [[2.315, 5.258, 9.929], [3.026, 5.41, 15.511], [0.866, 2.581, 11.71], [10.174, 3.996, 5.01], [2.826, 7.597, 13.348], [6.128, 1.006, 5.488], [5.691, 1.618, 9.999], [4.032, 7.667, 8.111], [0.287, 7.834, 7.326], [8.171, 8.088, 7.675], [5.424, 0.108, 12.406], [9.475, 1.37, 5.401], [5.433, 10.312, 6.382], [3.169, 4.042, 9.295], [9.59, 9.146, 9.65], [0.105, 1.175, 9.669], [9.619, 8.668, 8.075], [2.504, 10.096, 6.644], [2.319, 4.42, 5.388], [2.261, 8.677, 5.842], [0.765, 8.012, 5.781], [6.721, 6.787, 9.682], [1.303, 0.606, 6.271], [10.314, 9.224, 5.17], [9.556, 6.853, 13.816], [5.412, 8.695, 6.064], [7.575, 3.194, 5.312], [1.834, 6.487, 10.838], [4.952, 9.189, 11.821], [4.559, 3.895, 10.127], [6.656, 6.764, 11.304], [9.284, 0.269, 9.958], [10.292, 3.885, 9.536], [4.936, 7.294, 6.807], [5.624, 2.956, 10.924], [0.708, 2.618, 10.088], [6.409, 2.52, 7.614], [6.594, 1.3, 8.675], [6.242, 6.45, 7.254], [2.205, 2.742, 9.442], [8.523, 5.543, 8.234], [9.58, 6.028, 12.364], [10.264, 0.127, 6.055], [8.082, 0.973, 9.134], [0.298, 6.427, 11.366], [0.077, 0.387, 13.67], [5.616, 5.778, 12.05], [6.293, 8.301, 11.693], [9.132, 2.937, 5.718], [0.816, 5.0, 5.642], [6.099, 10.469, 7.865], [2.036, 7.811, 9.914], [6.217, 2.586, 5.989], [9.75, 4.507, 8.107], [2.776, 6.483, 12.164], [9.269, 3.171, 7.322], [0.504, 5.069, 7.24], [4.152, 6.164, 5.93], [0.719, 6.55, 5.078], [4.137, 9.205, 10.398], [3.755, 4.588, 6.161], [9.563, 4.466, 12.699], [2.544, 9.824, 8.236], [3.454, 4.271, 7.725], [8.856, 0.381, 11.495], [7.463, 6.754, 8.247], [2.887, 1.283, 13.82], [7.141, 3.452, 11.182], [3.888, 0.28, 6.241], [4.923, 3.544, 5.662], [3.216, 8.636, 9.159], [9.679, 10.195, 7.518], [1.965, 8.035, 18.213], [2.828, 2.468, 20.97], [0.103, 2.46, 21.165], [4.233, 7.709, 21.46], [2.861, 0.711, 22.921], [8.112, 0.712, 22.922], [0.067, 7.721, 17.729], [9.149, 6.334, 17.045], [0.096, 5.956, 21.169], [8.106, 4.21, 22.936], [9.263, 0.938, 19.411], [6.77, 7.441, 14.905], [4.143, 4.595, 14.648], [0.967, 5.783, 18.292], [9.479, 4.206, 21.461], [2.856, 4.208, 22.931], [0.422, 0.705, 22.98], [1.587, 4.742, 15.816], [2.82, 5.954, 20.973], [6.731, 5.485, 16.929], [8.07, 5.954, 20.975], [7.838, 6.038, 18.772], [8.079, 2.47, 20.975], [0.103, 9.454, 21.161], [6.715, 0.788, 18.688], [1.157, 2.904, 18.071], [1.57, 2.459, 22.553], [8.109, 7.707, 22.926], [9.34, 1.991, 17.103], [5.668, 7.714, 22.99], [6.618, 9.384, 14.979], [0.094, 4.31, 17.198], [9.681, 9.567, 17.828], [9.2, 4.202, 18.96], [4.232, 4.21, 21.46], [6.821, 2.462, 22.557], [5.349, 9.459, 21.168], [6.594, 4.162, 19.103], [8.202, 2.07, 13.88], [6.935, 4.531, 14.079], [9.336, 7.526, 19.365], [3.82, 4.244, 19.203], [9.147, 4.185, 15.676], [0.418, 7.708, 22.985], [5.324, 4.145, 17.575], [5.672, 0.71, 22.983], [9.484, 7.705, 21.457], [5.665, 4.21, 22.989], [7.822, 9.504, 18.721], [4.238, 0.712, 21.456], [2.857, 7.707, 22.928], [6.816, 5.96, 22.56], [5.354, 2.463, 21.168], [7.928, 2.473, 18.815], [5.346, 5.962, 21.174], [3.319, 9.488, 18.689], [2.827, 9.458, 20.972], [2.865, 6.174, 18.829], [7.911, 5.903, 15.368], [2.896, 6.874, 14.792], [1.569, 9.455, 22.553], [3.772, 5.589, 17.017], [8.079, 9.458, 20.973], [2.87, 2.265, 18.824], [0.415, 4.206, 22.987], [9.489, 0.707, 21.455], [6.819, 9.459, 22.555], [4.052, 0.74, 19.443], [0.375, 8.36, 15.864], [1.565, 5.954, 22.557], [4.114, 7.662, 19.371], [10.328, 8.742, 14.138], [8.181, 6.463, 11.712], [8.893, 0.62, 13.159], [4.478, 9.853, 17.193], [8.247, 2.594, 15.684], [6.89, 7.762, 18.727], [1.511, 8.509, 13.189], [1.77, 0.446, 18.35], [7.992, 3.62, 12.775], [0.0, 0.765, 18.015], [1.396, 1.424, 12.948], [4.123, 8.536, 13.091], [5.543, 0.873, 17.068], [5.292, 4.63, 13.334], [6.795, 2.662, 16.862], [4.648, 1.301, 13.565], [7.23, 9.788, 16.717], [5.608, 0.758, 15.067], [5.053, 2.934, 12.537], [8.356, 9.686, 14.037], [4.299, 2.374, 17.363]]}, "structure_after_r2SCAN": {"cell_angstrom": [10.5, 10.5, 28.0], "elements": "O Si O O Si O O O O O O O Si Si O O Si Si O O Si O O O O O O Si Si O Si Si O Si Si Si O Si O O O Si Si O O O O O Si Si O O Si Si O O O O O O Si O O O O Si O O O O Si O O O O Hf O O Hf O O O O O O O Hf O O O O O O Hf O O O O Hf O O O Hf Hf O O Hf Hf O O O O O O O O Hf O Hf O Hf Hf O Hf O Hf O Hf O Hf Hf O Hf O O Hf O Hf Hf O O Hf O Hf O Al O Ga O O O Ga Ga Ga O Ga Al O Ga O O O O O", "tags": "11101010001001110000010010011111101100010101111100010010000101001011001012222211221111222121212211221211112221111112122212222121211121212221121111111111111111111111", "positions_angstrom": [[2.301, 5.308, 9.873], [3.071, 5.643, 15.288], [0.849, 2.62, 11.653], [10.174, 3.996, 5.01], [2.835, 7.769, 13.162], [6.128, 1.006, 5.488], [5.709, 1.675, 9.996], [4.032, 7.667, 8.111], [0.287, 7.834, 7.326], [8.171, 8.088, 7.675], [5.535, 0.195, 12.423], [9.475, 1.37, 5.401], [5.433, 10.312, 6.382], [3.168, 4.087, 9.281], [9.626, 9.162, 9.641], [0.155, 1.214, 9.54], [9.619, 8.668, 8.075], [2.504, 10.096, 6.644], [2.319, 4.42, 5.388], [2.261, 8.677, 5.842], [0.765, 8.012, 5.781], [6.694, 6.865, 9.637], [1.303, 0.606, 6.271], [10.314, 9.224, 5.17], [9.625, 7.052, 13.626], [5.412, 8.695, 6.064], [7.575, 3.194, 5.312], [1.851, 6.556, 10.76], [5.043, 9.328, 11.718], [4.578, 3.988, 10.068], [6.677, 6.915, 11.242], [9.348, 0.304, 9.879], [10.305, 3.906, 9.526], [4.936, 7.294, 6.807], [5.684, 3.081, 10.817], [0.731, 2.641, 10.036], [6.409, 2.52, 7.614], [6.594, 1.3, 8.675], [6.242, 6.45, 7.254], [2.246, 2.767, 9.449], [8.523, 5.543, 8.234], [9.629, 6.176, 12.22], [10.264, 0.127, 6.055], [8.083, 0.973, 9.12], [0.287, 6.58, 11.173], [0.171, 0.606, 13.645], [5.589, 5.967, 11.94], [6.402, 8.476, 11.579], [9.132, 2.937, 5.718], [0.816, 5.0, 5.642], [6.099, 10.469, 7.865], [2.118, 7.897, 9.912], [6.217, 2.586, 5.989], [9.75, 4.507, 8.107], [2.742, 6.53, 12.112], [9.269, 3.171, 7.322], [0.504, 5.069, 7.24], [4.152, 6.164, 5.93], [0.719, 6.55, 5.078], [4.242, 9.352, 10.293], [3.755, 4.588, 6.161], [9.665, 4.616, 12.534], [2.544, 9.824, 8.236], [3.454, 4.271, 7.725], [9.013, 0.47, 11.426], [7.463, 6.754, 8.247], [3.02, 1.461, 13.725], [7.191, 3.627, 10.978], [3.888, 0.28, 6.241], [4.923, 3.544, 5.662], [3.281, 8.692, 9.139], [9.679, 10.195, 7.518], [2.015, 8.381, 17.984], [2.918, 2.837, 20.636], [0.192, 2.829, 20.831], [4.322, 8.078, 21.126], [2.95, 1.08, 22.587], [8.202, 1.081, 22.588], [0.148, 8.056, 17.421], [9.178, 6.706, 16.746], [0.186, 6.325, 20.835], [8.196, 4.58, 22.602], [9.346, 1.287, 19.079], [6.789, 7.667, 14.491], [4.211, 4.812, 14.482], [1.042, 6.116, 17.932], [9.569, 4.576, 21.127], [2.946, 4.577, 22.597], [0.511, 1.074, 22.646], [1.659, 4.921, 15.538], [2.909, 6.323, 20.639], [6.751, 5.894, 16.664], [8.159, 6.323, 20.641], [7.884, 6.402, 18.474], [8.168, 2.839, 20.641], [0.192, 9.824, 20.827], [6.836, 1.104, 18.269], [1.184, 3.18, 17.806], [1.66, 2.828, 22.219], [8.198, 8.076, 22.592], [9.414, 2.361, 16.794], [5.757, 8.083, 22.656], [6.666, 9.599, 14.728], [0.149, 4.603, 16.915], [9.841, 9.939, 17.477], [9.284, 4.553, 18.654], [4.322, 4.58, 21.126], [6.91, 2.831, 22.223], [5.438, 9.828, 20.834], [6.674, 4.525, 18.831], [8.285, 2.308, 13.66], [7.018, 4.719, 13.882], [9.398, 7.944, 19.034], [3.906, 4.586, 18.909], [9.218, 4.529, 15.398], [0.507, 8.077, 22.651], [5.409, 4.507, 17.3], [5.762, 1.08, 22.649], [9.574, 8.074, 21.123], [5.755, 4.58, 22.655], [7.965, 9.805, 18.39], [4.328, 1.081, 21.122], [2.946, 8.076, 22.594], [6.906, 6.329, 22.226], [5.443, 2.832, 20.834], [8.015, 2.834, 18.497], [5.435, 6.331, 20.84], [3.393, 9.829, 18.37], [2.916, 9.827, 20.638], [2.922, 6.536, 18.531], [7.966, 6.216, 15.11], [2.901, 7.122, 14.633], [1.658, 9.824, 22.219], [3.813, 5.902, 16.761], [8.168, 9.827, 20.639], [2.947, 2.618, 18.514], [0.504, 4.575, 22.653], [9.579, 1.076, 21.121], [6.908, 9.828, 22.221], [4.157, 1.098, 19.096], [0.536, 8.575, 15.552], [1.654, 6.324, 22.223], [4.194, 8.013, 19.037], [10.395, 8.962, 13.879], [8.186, 6.535, 11.621], [9.01, 0.843, 13.058], [4.547, 10.154, 16.849], [8.283, 2.957, 15.406], [6.946, 8.102, 18.544], [1.564, 8.722, 12.89], [1.879, 0.792, 18.041], [8.065, 3.831, 12.551], [0.112, 1.152, 17.694], [1.504, 1.578, 12.914], [4.166, 8.641, 12.909], [5.549, 1.213, 16.833], [5.364, 4.805, 13.201], [6.885, 3.109, 16.607], [4.777, 1.507, 13.471], [7.358, 9.809, 16.449], [5.828, 1.09, 14.924], [5.17, 3.088, 12.436], [8.445, 9.895, 13.872], [4.365, 2.73, 17.043]]}, "run_times": ["melt and quench of 2 cells with the learned potential PET-MAD, 64 runs (164 atoms): 2,758 to 4,999 s each on 4 vCPUs (AMD EPYC, Intel Xeon).", "r²SCAN relaxation, 128 runs (164 atoms): 114 to 558 s each on 16 vCPUs (AMD EPYC, Intel Xeon).", "HSE06 single point, 4 runs (164 atoms): 427 to 525 s each on 16 vCPUs (AMD EPYC)."]}